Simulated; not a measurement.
{"formula": "Y2CuSi3", "space_group": "Fmmm", "property": "electric field gradients and quadrupole couplings", "method": {"name": "r²SCAN", "program": "dft", "known_error": "In our tests on 74 crystals, 83 quadrupole couplings of various elements lay typically 10% from the measured ones, and within 25% four times in five, though small ones can be far off."}, "caution": "Some of these results are doubtful; see the notes after them.", "values": {"sites": null}, "structure": {"cell": {"a": 7.956, "b": 8.17, "c": 13.785}, "sites": [["Y", "8f", 0.25, 0.25, 0.25], ["Y", "8h", 0, 0.2438, 0], ["Cu", "8i", 0, 0, 0.3334], ["Si", "8i", 0, 0, 0.1693], ["Si", "16n", 0.2439, 0, 0.4154]], "relaxed_in": "r²SCAN", "starting_structure": "a calculated one from the Open Quantum Materials Database"}, "ground_state": {"method": "r²SCAN", "program": "dft", "energy_above_hull_meV_per_atom": 0, "magnetic_order": "none"}, "notes_on_the_results": {"notes": ["The gradients are for atoms at rest. Vzz is the tensor's principal value of largest size, in 10²¹ V/m², and η its asymmetry. C_Q is the size of eQVzz/h, for ⁶³Cu, which has spin 3/2 and Q = −220 mb (Stone, IAEA, INDC(NDS)-0833, 2021). A site's number counts its element's sites in the structure's order. None is given as a value, since a gradient at Cu didn't settle.", "The gradient at Cu didn't settle, since its Vzz of about −0.27 changes by 0.07 on a coarser mesh of k-points.", "Vzz at other sites: Y1 −1.59, Y2 −2.04, Si1 +2.22, Si2 +2.03.", "At another element's site that isn't called unsure, a coarser mesh of k-points may change the gradient by up to a quarter, or by 0.04 × 10²¹ V/m² where it is small."]}, "run_times": {"this_property": ["r²SCAN single point with electric field gradients, 2 runs (12 atoms): 7 s (400 k-points) and 13 s (864 k-points) on 16 vCPUs (AMD EPYC)."]}}